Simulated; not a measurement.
{"formula": "Sc3IrZn2", "space_group": "Cmmm", "property": "Bader charges", "method": {"name": "r²SCAN, with Bader's analysis of the density", "program": "our DFT code", "known_error": "In our tests on over 100 crystals, our DFT code's and VASP's mean charges of an element differed by 0.01 e in the median, and by about 0.3 e at most, in perchlorates, where our DFT code's match a calculation with all the electrons."}, "notes": ["Sites are numbered by element in the order of the structure's list, and are given only where an element's atoms differ by 0.05 e or more.", "A Bader charge is not an oxidation state: in a salt it's usually smaller, and in an alloy it also counts how the atoms share the space.", "Our own script averages the atoms' charges, and gives any maximum of the density on a bond between two like atoms of a non-metal or metalloid to those atoms.", "Electrons between the atoms, as in an electride, count as an atom's unless the density has a maximum there.", "The values leave out spin–orbit coupling."], "structure": {"cell": {"a": 4.664, "b": 13.935, "c": 3.275}, "sites": [["Sc", "2a", 0, 0, 0], ["Sc", "4i", 0, 0.3404, 0], ["Ir", "2c", 0.5, 0, 0.5], ["Zn", "4j", 0, 0.1707, 0.5]], "relaxed_in": "r²SCAN", "starting_structure": "a calculated one from the Alexandria database"}, "values": {"mean_charges_e": {"Sc": 1.52, "Ir": -2.26, "Zn": -1.15}, "charges_of_unlike_sites_e": {"Sc1": 1.56, "Sc2": 1.51}, "mean_basin_volumes_Å3": {"Sc": 11.2, "Ir": 28.5, "Zn": 22.2}}, "ground_state": {"method": "r²SCAN", "program": "our DFT code", "energy_above_hull_meV_per_atom": 4, "magnetic_order": "none"}, "run_times": {"this_property": ["Our DFT code, r²SCAN single point with Bader charges (6 atoms, 864 k-points): 24 s on 4 vCPUs (AMD EPYC)."]}}